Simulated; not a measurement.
{"formula": "LiRhH3", "space_group": "Pm-3m", "property": "orbital make-up of the electronic states", "method": {"name": "r²SCAN, with Löwdin's projections of the states", "program": "our DFT code", "known_error": "In our tests on 61 crystals, our DFT code and VASP agreed within 0.05 eV on a centre and 1 point on a share nine times in ten, but another choice of orbitals often changes a share by 10 to 60% of itself, and typically moves a centre by 0.1 eV, or by 0.3 for an early metal's d and 0.7 for a metal's p."}, "notes": ["Our DFT code projects the states on free atoms' orbitals, made orthogonal by Löwdin's method, and our own script averages over energy, so counts and shares are approximate.", "A shell's centre is the mean energy of the middle 80% of its filled states, over all its element's atoms, and its marks are the means around their 10% and 90% points. Its count includes its share of the bonds, so a formally empty shell has one too.", "Energies are from the Fermi level, and states are counted down to −12 eV. A shell may have gaps between its marks, so its centre is a mean and needn't be a level. Weight in a distant band can pull a mark far out, and the centre too.", "Densities of states are of both spins, and are converged to about 5%, except beside narrow peaks and in dips. Those at the Fermi level are averaged over about 0.1 eV, so beside a steep edge they take in its tail.", "The rest of the states lies in shells that aren't named, such as most elements' outer s, or in no orbital, as between the atoms. Most metals' empty p shells aren't projected on, so their neighbours' counts and shares take in part of that weight."], "values": {"filled_shells": {"Rh 4d": {"electrons_per_atom": 8.5, "centre_eV": -2.8, "lower_mark_eV": -6.4, "upper_mark_eV": -1.2}, "H 1s": {"electrons_per_atom": 1.2, "centre_eV": -5.78, "lower_mark_eV": -7.9, "upper_mark_eV": -3.4}}, "states_at_the_fermi_level_per_eV_per_atom": 0.12, "mean_states_per_eV_per_atom_in_ranges_from_the_fermi_level": {"−1.5 to 0 eV": 0.17, "−0.3 to 0 eV": 0.14, "0 to 0.3 eV": 0.12, "0 to 1.5 eV": 0.11}, "shares_at_the_fermi_level_percent": {"Rh 4d": 64, "H 1s": 24, "the rest": 12}, "states_at_the_fermi_level_per_eV_per_atom_of_its_element": {"Rh 4d": 0.39, "H 1s": 0.05}}, "structure": {"cell": {"a": 3.399}, "sites": [["Li", "1a", 0, 0, 0], ["Rh", "1b", 0.5, 0.5, 0.5], ["H", "3c", 0, 0.5, 0.5]], "relaxed_in": "r²SCAN", "starting_structure": "a calculated one, made by putting other elements into a structure from the Materials Project or the Crystallography Open Database and relaxing it with the learned potential PET-OMat"}, "ground_state": {"method": "r²SCAN", "program": "our DFT code", "energy_above_hull_meV_per_atom": 0, "magnetic_order": "none"}, "notes_on_the_results": {"notes": ["Within 1.5 eV of the Fermi level the density of states, per eV and atom and averaged over about 0.1 eV, is highest (0.47) at the lower end of that range. Within 1.5 eV of the Fermi level it is lowest (0.071) at −1.20 eV."]}, "run_times": {"this_property": ["Our DFT code, r²SCAN single point with density of states (5 atoms, 11×11×11 k-mesh, 19×19×19 k-mesh for the density of states): 5 s on 4 vCPUs (Intel Xeon)."]}}